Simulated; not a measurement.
{"formula": "Pb2CdO2Cl2", "space_group": "C2/m", "property": "band gap under pressure", "method": {"name": "r²SCAN+rVV10, from cells of slightly less and more volume with the shape and atoms relaxed, at 0 K", "program": "dft", "known_error": "In our tests of r²SCAN on nine mostly stiff crystals without moments, the gap's dE/d ln V was on average 1.0 eV from the measured one and its dE/dP 7 meV per GPa, though a soft crystal's error per GPa can be many times that."}, "notes": ["Its molecules, chains or layers are only weakly bound to one another, so the modulus, and any slope per GPa, is rough.", "The slopes leave out spin–orbit coupling, which can change them.", "The remaining notes are on the crystal's structure and ground state.", "The gap in r²SCAN+rVV10 is typically 20 to 30% too narrow, by our tests.", "With spin–orbit coupling a gap in r²SCAN+rVV10 is usually too narrow, so it needn't be nearer the real one than the gap without."], "structure": {"cell": {"a": 12.288, "b": 3.807, "c": 7.677, "beta": 123.52}, "sites": [["Pb", "4i", 0.183, 0, 0.7587], ["Cd", "2a", 0, 0, 0], ["O", "4i", 0.1947, 0, 0.0688], ["Cl", "4i", 0.432, 0, 0.7014]], "relaxed_in": "r²SCAN+rVV10", "starting_structure": "a calculated one from the Materials Project"}, "values": {"gap_slope_with_pressure_meV_per_GPa": -82.0, "gap_slope_with_log_volume_eV": 2.68, "least_direct_gap_slope_with_log_volume_eV": 3.15, "hydrostatic_bulk_modulus_GPa": 32.7}, "ground_state": {"method": "r²SCAN+rVV10", "program": "dft", "energy_above_hull_meV_per_atom": 0, "band_gap_eV": 2.73, "band_gap_with_spin_orbit_eV": 2.58, "magnetic_order": "none"}, "notes_on_the_results": {"notes": ["With 2% less and more volume (steps of 0.02 in ln V), and the shape and atoms relaxed, the pressure changes by +0.72 and −0.59 GPa, which is a bulk modulus of 32.7 GPa. Each 1% of volume changes a by 0.20%, b by 0.16% and c by 0.21%, and the angles too.", "The r²SCAN+rVV10 gap changes by −51 meV when squeezed and by +56 meV when stretched, so dE/d ln V is 2.68 eV and dE/dP is −82.0 meV per GPa.", "The least direct gap changes by −66 meV when squeezed and by +60 meV when stretched, so its dE/d ln V is 3.15 eV and its dE/dP is −96.3 meV per GPa."]}, "run_times": {"this_property": ["r²SCAN+rVV10 relaxation in a fixed cell, 9 runs (7 atoms, 240 k-points): from 7 s (1 step) to 16 s (5 steps) on 16 vCPUs (AMD EPYC), summing to 1.7 min.", "r²SCAN+rVV10 single point with band energies, 3 runs (7 atoms, 60 k-points): from 10 s (bands at 75 k-points) to 11 s (bands at 76 k-points) on 4 vCPUs (AMD EPYC), summing to 31 s.", "Together these used 29 vCPU-minutes."]}}